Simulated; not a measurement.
{"formula": "Ga3AlP4", "space_group": "P-43m", "property": "a dopant's or impurity's charge states, levels and formation energy", "of": {"defect": "Cd on Al's site"}, "series": ["Guests on Al's site in Ga3AlP4 (P-43m)", "Cd on Al's site in different crystals"], "results": {"r²SCAN": {"method": {"name": "r²SCAN supercell at one k-point, searched from several starting structures in PBEsol, corrected for its size, and set against HSE06's band edges, with the energies of the states that are stable or nearly so from a larger supercell of 96 atoms", "program": "VASP 6.6.1 for the supercells and the alignment of the band edges, and our DFT code for the host's permittivities, gap in HSE06 and competing phases, with our own scripts for the search, the relaxations and the size correction", "known_error": "As it's run here, 23 levels of single acceptors were 0.20 eV from measured ones on average, or 48% of their mean depth, and mostly too deep. It gave no value for 1 more, which may be the harder ones. The tests of the method as it's run here weren't blind: the calculation, and our rules for which values count, were refined after results on those cases had been seen, though nothing was fitted to them. With earlier builds and no larger supercell, a blind test missed our pass mark on 15 acceptors, whose depths were 0.20 eV from measured ones on average (75% of the mean depth), and mostly too large. Formation energies were checked only for 8 interstitial 3d metals in Si, and were 0.43 eV (16%) from measured ones on average, and mostly too low.", "formation_energies": "They are VASP's, all lowered by 0.03 eV, which is our DFT code's difference from it on single points at a charge of −1, each with its own elements. That is because VASP's PAW files here are lighter."}, "values": {"host_band_gap_in_HSE06_eV": 2.29, "stable_charges": [0, -1], "further_charges_may_be_stable": true, "transition_levels": [{"charges": "0/-1", "above_valence_band_eV": 0.2, "below_conduction_band_eV": 2.09, "kind": "probably a shallow acceptor"}], "formation_energy_with_fermi_level_at_valence_band_top_eV": {"0": 1.36, "-1": 1.56}, "formation_energy_with_fermi_level_in_mid_gap_eV": 0.42, "growth_for_these_energies": {"favours_the_defect": "most", "chemical_potentials_from_elements_at_0_K_eV": {"Cd": -0.07, "Al": -1.23}, "in_equilibrium_with": ["solid Cd₃P₂ from the Materials Project", "solid CdP₂ from the Materials Project", "solid AlP from the Materials Project"]}, "unpaired_electrons": {"0": 1, "-1": 0}}, "bader_charges": {"method": "Bader's partition of r²SCAN's density in our DFT code, on VASP's structures and spins, in units of e. They are usually much smaller than formal charges.", "by_the_cell's_charge": {"0": {"guest": 0.59, "atom_that_it_replaces": 2.21, "nearest_neighbours": [{"element": "P", "count": 4, "mean_charge": -0.87, "in_the_perfect_crystal": -1.24}]}, "−1": {"guest": 0.58, "atom_that_it_replaces": 2.21, "nearest_neighbours": [{"element": "P", "count": 4, "mean_charge": -0.93, "in_the_perfect_crystal": -1.24}]}}}, "second_code": {"method": "Our DFT code repeated the stable states in r²SCAN as single points on VASP's structures and spins, with its own PAW files and its own energies of the elements. It then searched each for a lower electronic state, with the spin free and the atoms held. The structures, the band edges, any change in a larger supercell and any hydrogen-like estimate are taken from the first calculation, so those aren't checked.", "levels_above_valence_band": {"(0/−1)": {"VASP_eV": 0.2, "dft_eV": 0.19, "difference_as_percent_of_the_gap": -0.5}}, "formation_energy_from_the_elements_in_mid_gap": {"VASP_eV": 1.6, "dft_eV": 1.57, "difference_as_percent": -2.0}, "search_by_charge": {"0": "It found no state more than 0.05 eV lower.", "−1": "It found no state more than 0.05 eV lower."}}}, "HSE06": {"method": {"name": "HSE06 supercell at one k-point, with the atoms relaxed from where r²SCAN left them after a search in PBEsol, and corrected for its size, with r²SCAN's changes of energy in a larger supercell of 96 atoms", "program": "Our DFT code, after the semilocal runs in VASP 6.6.1, with our own scripts for the search, the relaxations and the size correction", "known_error": "As it's run here, 22 levels of single acceptors were 0.12 eV from measured ones on average, or 29% of their mean depth. It gave no value for 2 more, which may be the harder ones. The tests of the method as it's run here weren't blind: the calculation, and our rules for which values count, were refined after results on those cases had been seen, though nothing was fitted to them."}, "values": {"host_band_gap_eV": 2.29, "stable_charges": [0, -1], "transition_levels": [{"charges": "0/-1", "above_valence_band_eV": 0.31, "below_conduction_band_eV": 1.97, "doubt": "Its hole may be widely spread, which in so small a cell makes it too deep"}]}}, "DD-RSH-CAM": {"method": {"name": "DD-RSH-CAM supercell at one k-point, with the atoms relaxed from where r²SCAN left them after a search in PBEsol, and corrected for its size, with r²SCAN's changes of energy in a larger supercell of 96 atoms", "program": "Our DFT code, after the semilocal runs in VASP 6.6.1, with our own scripts for the search, the relaxations and the size correction", "known_error": "As it's run here, 20 levels of single acceptors were 0.53 eV from measured ones on average, or 122% of their mean depth, and mostly too deep. We count that as a miss. It gave no value for 4 more, which may be the harder ones. The tests of the method as it's run here weren't blind: the calculation, and our rules for which values count, were refined after results on those cases had been seen, though nothing was fitted to them."}, "values": {"stable_charges": null, "transition_levels": null}}}, "formation_energy_from_the_elements_in_mid_gap": {"about": "The guest comes from its element at 0 K, and any atom that it replaces returns to its own, so no compound limits their chemical potentials. The Fermi level is in the middle of HSE06's gap, and each method has its own lowest charge there. The elements have r²SCAN's structures and magnetic orders in each method, but for weak moments and moves worth under 0.05 eV, and any change that r²SCAN found in a larger supercell is added in each. Unless it's noted otherwise, the r²SCAN and rev-vdW-DF2 values are VASP's, shifted by our DFT code's difference from it on single points in r²SCAN. The HSE06 value comes from the same code and supercells as its levels, with no dispersion forces. The rev-vdW-DF2 value comes from single points in VASP on r²SCAN's structures and spins, at each charge within 0.5 eV of the lowest in r²SCAN. HSE06's and rev-vdW-DF2's formation energies haven't been checked against measurements.", "r²SCAN": {"program": "VASP, shifted towards our DFT code", "charge": -1, "energy_eV": 1.57}, "HSE06": {"program": "our DFT code", "charge": -1, "energy_eV": 1.65, "by_charge_with_fermi_level_at_valence_band_top_eV": {"0": 2.48, "−1": 2.79}}, "rev-vdW-DF2": {"program": "VASP, shifted towards our DFT code", "charge": -1, "energy_eV": 1.59}, "agreement": {"on_the_sign": "they agree", "spread_eV": 0.08, "spread_as_percent_of_the_mean_size": 5}}, "explaining_quantities": {"about": "These are for the first supercell, and the charges that came out stable, except those whose energy is only an estimate. Each functional relaxes from the last one's structure, and stops once it's predicted to gain under 8 meV more (16 in r²SCAN, after its first step), so distances may be a few hundredths of an Å off its own minimum, or still the last one's. One k-point can split bonds that should be equal, by as much as 6% for a soft centre in a narrow gap, and so a splitting of that size doesn't show a real distortion. A guest's move off its site may be false too. Orbitals are Kohn–Sham ones at the supercell's one k-point, which misses the band edges, and count from that functional's own valence-band top with no correction for the cell's charge, so they aren't transition levels. The nearest atoms needn't all be bonded.", "host_band_edges_on_r²SCAN's_structure_with_the_mean_potentials_aligned": {"r²SCAN": {"valence_band_top_eV": 0.0, "conduction_band_bottom_eV": 1.89}, "HSE06": {"valence_band_top_eV": -0.26, "conduction_band_bottom_eV": 2.03}}, "host_static_permittivity_in_r²SCAN_principal_values": [10.9, 10.9, 10.9], "r²SCAN": {"moments_and_shares": "within VASP's atomic spheres", "nearest_atoms_of_the_replaced_atom_Å": {"P": [2.36, 2.36, 2.36, 2.36]}, "by_charge": {"0": {"nearest_atoms_Å": {"P": [2.49, 2.49, 2.54, 2.56]}, "guest_off_its_site_Å": 0.04, "the_cell's_moment_μB": 1, "moment_on_the_guest_μB": 0.04, "highest_filled_orbital": {"eV": -0.3, "percent_on_the_guest": 10}, "lowest_empty_orbital": {"eV": -0.16, "percent_on_the_guest": 10}}, "-1": {"nearest_atoms_Å": {"P": [2.5, 2.5, 2.5, 2.5]}, "guest_off_its_site_Å": 0.01, "largest_move_of_a_host_atom_Å": 0.14, "the_cell's_moment_μB": 0, "highest_filled_orbital": {"eV": -0.26, "percent_on_the_guest": 10}, "lowest_empty_orbital": {"eV": 2.18, "percent_on_the_guest": 2}}}}, "HSE06": {"moments_and_shares": "Hirshfeld's and Voronoi's, in our DFT code", "nearest_atoms_of_the_replaced_atom_Å": {"P": [2.36, 2.36, 2.36, 2.36]}, "by_charge": {"0": {"nearest_atoms_Å": {"P": [2.47, 2.47, 2.53, 2.57]}, "guest_off_its_site_Å": 0.05, "largest_move_of_a_host_atom_Å": 0.18, "the_cell's_moment_μB": 1, "moment_on_the_guest_μB": 0.09, "highest_filled_orbital": {"eV": -0.35, "percent_on_the_guest": 8}, "lowest_empty_orbital": {"percent_on_the_guest": 9}}, "-1": {"nearest_atoms_Å": {"P": [2.49, 2.49, 2.49, 2.49]}, "guest_off_its_site_Å": 0.01, "largest_move_of_a_host_atom_Å": 0.13, "the_cell's_moment_μB": 0, "highest_filled_orbital": {"eV": -0.33, "percent_on_the_guest": 7}, "lowest_empty_orbital": {"eV": 2.61, "percent_on_the_guest": 1}}}}, "DD-RSH-CAM": {"moments_and_shares": "Hirshfeld's and Voronoi's, in our DFT code", "nearest_atoms_of_the_replaced_atom_Å": {"P": [2.35, 2.35, 2.35, 2.35]}, "by_charge": {"+1": {"is_settled": false, "nearest_atoms_Å": {"P": [2.48, 2.52, 2.6, 2.6]}, "guest_off_its_site_Å": 0.05, "largest_move_of_a_host_atom_Å": 0.22, "the_cell's_moment_μB": 2, "highest_filled_orbital": {"eV": -0.49, "percent_on_the_guest": 7}, "lowest_empty_orbital": {"eV": 0.25, "percent_on_the_guest": 9}}, "0": {"is_settled": false, "nearest_atoms_Å": {"P": [2.49, 2.49, 2.54, 2.58]}, "guest_off_its_site_Å": 0.04, "largest_move_of_a_host_atom_Å": 0.2, "the_cell's_moment_μB": 1, "moment_on_the_guest_μB": 0.08, "highest_filled_orbital": {"eV": -0.32, "percent_on_the_guest": 8}, "lowest_empty_orbital": {"eV": 0.3, "percent_on_the_guest": 8}}, "-1": {"is_settled": false, "nearest_atoms_Å": {"P": [2.5, 2.5, 2.5, 2.5]}, "guest_off_its_site_Å": 0.0, "largest_move_of_a_host_atom_Å": 0.15, "the_cell's_moment_μB": 0, "highest_filled_orbital": {"eV": -0.3, "percent_on_the_guest": 7}, "lowest_empty_orbital": {"eV": 2.73, "percent_on_the_guest": 1}}}}}, "structure": {"host": {"relaxed_in": "r²SCAN", "relaxed_by": "our DFT code", "cell": {"a": 5.459}, "sites": [["Ga", "3c", 0, 0.5, 0.5], ["Al", "1a", 0, 0, 0], ["P", "4e", 0.25, 0.25, 0.25]], "starting_structure": "an ordered model of a disordered alloy, made by putting other elements into a structure from the Materials Project or the Crystallography Open Database and relaxing it with the learned potential PET-OMat"}, "defect_in_r²SCAN": {"supercell_vectors_Å": [[-5.459, -5.459, 5.459], [-5.459, 5.459, 5.459], [-5.459, 0.0, -10.919]], "the_16_nearest_atoms_from_the_guest_by_charge_Å": {"0": [["P", 1.46, -1.42, -1.43], ["P", -1.44, -1.42, 1.45], ["P", -1.44, 1.53, -1.43], ["P", 1.46, 1.53, 1.45], ["Ga", -2.72, 0.02, -2.72], ["Ga", 0.02, -2.72, -2.74], ["Ga", 2.73, 0.02, 2.73], ["Ga", 2.74, 0.02, -2.73], ["Ga", -2.73, 0.01, 2.74], ["Ga", -2.75, -2.73, 0.03], ["Ga", -0.02, -2.73, 2.75], ["Ga", 2.76, -2.73, -0.02], ["Ga", 0.02, 2.8, -2.74], ["Ga", -0.01, 2.8, 2.75], ["Ga", -2.76, 2.8, 0.01], ["Ga", 2.77, 2.8, -0.01]], "-1": [["P", 1.44, -1.45, -1.44], ["P", -1.44, -1.45, 1.44], ["P", 1.44, 1.45, 1.45], ["P", -1.44, 1.45, -1.45], ["Ga", 2.74, -0.02, -2.73], ["Ga", -2.74, -0.02, 2.74], ["Ga", 2.74, 0.03, 2.75], ["Ga", -2.74, 0.03, -2.75], ["Ga", 2.74, 2.75, 0.02], ["Ga", -2.74, 2.75, -0.02], ["Ga", -0.02, 2.75, -2.74], ["Ga", 0.02, 2.75, 2.74], ["Ga", 2.74, -2.75, -0.02], ["Ga", -2.75, -2.75, 0.02], ["Ga", 0.02, -2.75, -2.75], ["Ga", -0.03, -2.75, 2.75]]}}}, "notes": {"on all the methods": ["Charges from +3 to −1 were calculated, in a supercell of 48 atoms whose images lie 9.5 Å apart. There, at one mean-value k-point, away from Γ, VASP relaxed 32 defect structures with PBEsol, and then, with r²SCAN, the best at each charge that the defect held. A relaxation stops, often at its first step in the second functional, once it is predicted to gain under 4 meV more in the first or 8 meV in the second (16 after its first step), and that gain is counted. One that runs out of steps may have up to 50 meV left. The size correction (after Kumagai and Oba) uses a static permittivity of 10.9. Of the structures in PBEsol, 12 began from random distortions, at charges of +1, 0 and −1. Where PBEsol left other forms near the best there, the lowest few were relaxed in r²SCAN too. Last, three in PBEsol began from the best structure of a nearby charge. That stage found no clearly lower state that is counted.", "At a charge of +1 the larger supercell changed the energy by far more than is usual, so the two cells may have relaxed to different structures, and the energies and levels there are less sure.", "Every value leaves out spin–orbit coupling, which in r²SCAN narrows the host's gap by 0.02 eV (1%).", "The host was relaxed with its symmetry kept. On a coarser k-mesh that both codes took, VASP's gap with the supercell's PAW files differs from our DFT code's in HSE06 by +0.000 eV (+0.0%), and in DD-RSH-CAM by +0.007 eV (+0.3%).", "DD-RSH-CAM's share of exact exchange comes from the electronic permittivity in r²SCAN, and wasn't made self-consistent. Fitted to the screening in the random-phase approximation on r²SCAN's bands, its inverse range is 1.25 Å⁻¹.", "The search can still miss a lower structure. In 91 settled defects of a random sample, twelve further random starting structures at each charge that they held lowered the least energy at some Fermi level by over 0.1 eV in 11, in r²SCAN's first supercell. The median of those falls was 0.4 eV (17% of the gap), and the largest 1.9 eV. Counting unstable charges too, 27 of 424 states fell by over 0.1 eV. This record's values include no such further random structures.", "To scale any error here, 0.1 eV is 4.4% of this crystal's gap in HSE06. The tests and other runs of ours that the methods' notes cite mostly used earlier builds of the programs."], "on r²SCAN": ["Aligned by the mean electrostatic potential, HSE06's valence-band top lies 0.26 eV below r²SCAN's, and its conduction-band bottom 0.14 eV above r²SCAN's, whose gap is 1.89 eV with the supercell's settings. Unless it is said below, a deep level stays put while those edges move, so its depth changes by that edge's shift.", "With r²SCAN, VASP also relaxed the states that are stable or nearly so in a larger supercell, of 96 atoms whose images lie 13.4 Å apart, and corrected them likewise. That changed their energies by −0.53 eV at +1, −0.30 eV at 0 and +0.02 eV at −1. The results include those changes, while the structures and the relaxation that follows a capture are the first cell's. Any other charge takes the change of the nearest one that was repeated. Counting from the valence-band top, the first cell alone gave (0/−1) shallow, about 0.076 eV from the valence-band top by a hydrogen-like model. A still larger cell might move (0/−1) by up to as much again, either way.", "At a charge of 0 the hole has a wide orbital made of the band's own states, so that hole's energy is counted from the valence-band top, and moves with it from r²SCAN to HSE06.", "At a charge of −1, it has 4 P at 2.50 Å, where Al had 4 P at 2.36 Å. At a charge of 0, with one unpaired electron and 42% of the atoms' spin on two P, it has 4 P at 2.49 to 2.56 Å, where Al had 4 P at 2.36 Å.", "These energies put the crystal 3 meV per atom above its competing phases of other formulas, which is within the functional's error, so it is taken as level with them, which narrows the chemical potentials' range or fixes them.", "The following capture's numbers are only for information, and aren't settled, since a carrier has a wide orbital, which so small a cell confines. At a charge of 0 the defect can capture an electron from the conduction-band bottom, which frees 2.09 eV. Of that relaxation, 0.02 eV is the correction for the cell's size, mostly for the ions' polarisation beyond it. The motion and its forces are only those within the cell. They relax too little within the cell for the phonons' energy to be told from noise, but by a classical estimate the band is 0.17 eV wide at half its height at 300 K. As it came, that energy is 32 meV, for a Huang–Rhys factor of 3.2, which is only for information. The two states' parabolas cross 9.7 eV up, which is the classical barrier to capture without light. Any error in HSE06's gap passes into these energies.", "These further numbers aren't settled. A state at a charge of +1 isn't counted, since a carrier is too loosely held for this method to be trusted on its energy. If it is counted, then by r²SCAN's own states, at +3, +2, +1, 0 and −1, (+1/0) lies 0.08 eV above the valence-band top. A carrier in a wide orbital is counted from its band edge there, and moves with it from r²SCAN to HSE06. The energy of so spread a hole depends on the cell. At its one k-point, the perfect crystal's highest filled level lies 0.61 eV below the valence-band top.", "With the Fermi level at the valence-band top, the formation energy is 3.64 eV at a charge of +3 and 2.63 eV at +2. By these runs those charges are never stable, and in a larger cell the defect may not keep them.", "With the Fermi level less than 0.73 eV below the conduction-band bottom its energy is below zero, so it would form until it had pushed the Fermi level back.", "The level (0/−1) is probably shallow, since nearly all of its depth is the correction for the cell's size.", "The chemical potentials rest on energies at 0 K in r²SCAN, by our DFT code, of the elements, the host and any competing phases, each relaxed within its symmetry and searched for lower magnetic states in small cells. Those phases were picked from lists of known and predicted crystals by earlier calculations and learned potentials' estimates, so one may have been missed. Unmeasured cells that seem to be only the host with a little of the guest weren't counted.", "Only the nearest neighbours are listed, so longer bonds may be left out."], "on HSE06": ["Our DFT code then relaxed the perfect cell and five of the defect's structures in HSE06, on the same lattice. The perfect cell's atoms hardly moved. The valence-band top and the gap of 2.29 eV are HSE06's by our DFT code for the crystal's own cell, whose atoms were relaxed likewise, but on a k-mesh and with its symmetry kept. That hardly changed the gap.", "A carrier is widely spread in the hybrid. In so small a cell such a hole's exchange with itself and the size correction tend to make its level too deep, and it may really be shallow.", "At each structure's end our DFT code searched for a lower electronic state, with the net spin free. The atoms were held in that search, so it can miss a state that is lower only once they have moved. For the states that count it found none more than 0.03 eV lower.", "With r²SCAN, VASP also relaxed the states that are stable or nearly so in a larger supercell, of 96 atoms whose images lie 13.4 Å apart, and corrected them likewise. That changed their energies by −0.53 eV at +1, −0.30 eV at 0 and +0.02 eV at −1. HSE06 wasn't run in that cell, and its energies at those charges are given the same changes. A still larger cell might move a level by up to as much again, either way. Any other charge takes the change of the nearest one that was repeated.", "As the Fermi level rises through the gap, the defect's charge goes from 0 to −1. (0/−1) lies 0.31 eV above the valence-band top and 1.97 eV below the conduction-band bottom. No positive state was found to be stable in the gap (though the crossing (+1/0) lies only 0.04 eV inside the valence band).", "Counting from the valence-band top, the study from r²SCAN's energies, in the same gap, has (0/−1) at 0.20 eV.", "At a charge of −1, it has 4 P at 2.49 Å, where Al had 4 P at 2.36 Å. At a charge of 0, with one unpaired electron and 41% of the atoms' spin on two P, it has 4 P at 2.47 to 2.57 Å, where Al had 4 P at 2.36 Å.", "The defect's own relaxation in HSE06 gained 0.01 eV at +3, 0.05 eV at +2, 0.01 eV at +1, 0.01 eV at 0 and 0.00 eV at −1. At a charge of 0 a carrier has a wide orbital, which in so small a cell gains up to 0.13 eV too much by exchange with itself, so it may be bound that much less.", "The following capture's numbers are only for information, and aren't settled, since a carrier has a wide orbital, which so small a cell confines. At a charge of 0 the defect can capture an electron from the conduction-band bottom, which frees 1.97 eV. Of that relaxation, 0.02 eV is the correction for the cell's size, mostly for the ions' polarisation beyond it. The motion and its forces are only those within the cell. By the forces that set off that motion, the phonons' mean energy is 32 meV, and so the Huang–Rhys factor is 3.7. That makes the band 0.15 eV wide at half its height in the cold, and 0.20 eV at 300 K. The two states' parabolas cross 7.1 eV up, which is the classical barrier to capture without light. Any error in HSE06's gap passes into these energies.", "Only the nearest neighbours are listed, so longer bonds may be left out."], "on DD-RSH-CAM": ["Our DFT code then relaxed the perfect cell and five of the defect's structures in DD-RSH-CAM, on the same lattice. The perfect cell's atoms moved by up to 0.01 Å, which gained 0.01 eV, and the defect's structures were given the same moves beforehand. The valence-band top and the gap of 2.38 eV are DD-RSH-CAM's by our DFT code for the crystal's own cell, whose atoms were relaxed likewise, but on a k-mesh and with its symmetry kept. That widened the gap by 0.01 eV. DD-RSH-CAM's share of exact exchange falls from 100% at short range to 11% at long range, which is the inverse of the crystal's electronic permittivity, and is half way between at 0.4 Å.", "At each structure's end our DFT code searched for a lower electronic state, with the net spin free. The atoms were held in that search, so it can miss a state that is lower only once they have moved. For the states that count it found none more than 0.03 eV lower.", "With r²SCAN, VASP also relaxed the states that are stable or nearly so in a larger supercell, of 96 atoms whose images lie 13.4 Å apart, and corrected them likewise. That changed their energies by −0.53 eV at +1, −0.30 eV at 0 and +0.02 eV at −1. DD-RSH-CAM wasn't run in that cell, and its energies at those charges are given the same changes. A still larger cell might move a level by up to as much again, either way. Any other charge takes the change of the nearest one that was repeated.", "Its levels in DD-RSH-CAM aren't settled, since at a charge of +1 and 0 a carrier has a wide orbital, which in so small a cell gains up to 0.2 eV too much by exchange with itself.", "Counting from the valence-band top, the study from r²SCAN's energies, in HSE06's gap of 2.3 eV, has (0/−1) at 0.20 eV. That puts (0/−1) 2.09 eV below HSE06's conduction-band bottom.", "These further numbers aren't settled. By DD-RSH-CAM's own states, at +3, +2, +1, 0 and −1, (+1/0) lies 0.07 eV above the valence-band top, and (0/−1) lies 0.42 eV above the valence-band top. The energy of so spread a hole depends on the cell. At its one k-point, the perfect crystal's highest filled level lies 0.63 eV below the valence-band top, and the hole gains up to 0.21 eV by exchange with itself."]}, "run_times": ["HSE06 single point, with a search for lower states, in our DFT code, 2 runs (48 atoms): 32 to 96 s each on 8 vCPUs (AMD EPYC).", "HSE06 relaxation, with a search for lower states, in our DFT code, 6 runs (48 atoms): 35 to 359 s each on 8 vCPUs (AMD EPYC).", "HSE06 band edges of the host in our DFT code (8 atoms): 6 s on 16 vCPUs (AMD EPYC).", "HSE06 relaxation of the host's own cell in our DFT code (8 atoms): 9 s on 8 vCPUs (AMD EPYC).", "HSE06 band edges of the host in our DFT code (8 atoms): 7 s on 8 vCPUs (AMD EPYC).", "DD-RSH-CAM single point, with a search for lower states, in our DFT code (48 atoms): 88 s on 8 vCPUs (AMD EPYC).", "DD-RSH-CAM relaxation, with a search for lower states, in our DFT code, 6 runs (48 atoms): 55 to 544 s each on 8 vCPUs (AMD EPYC, Intel Xeon).", "DD-RSH-CAM band edges of the host in our DFT code (8 atoms): 7 s on 16 vCPUs (AMD EPYC).", "DD-RSH-CAM relaxation of the host's own cell in our DFT code (8 atoms): 35 s on 8 vCPUs (Intel Xeon).", "DD-RSH-CAM band edges of the host in our DFT code (8 atoms): 15 s on 8 vCPUs (AMD EPYC).", "HSE06 single point of a reference in our DFT code, 2 runs (1 to 2 atoms): 11 to 17 s each on 8 vCPUs (AMD EPYC).", "r²SCAN single point, with a search for lower states, in our DFT code, 3 runs (48 atoms): 28 to 42 s each on 8 vCPUs (AMD EPYC).", "r²SCAN single point of a reference in our DFT code, 2 runs (1 to 2 atoms): 2 to 5 s each on 8 vCPUs (AMD EPYC)."]}